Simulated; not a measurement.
{"formula": "SrMgAgZn", "space_group": "R3m", "property": "electric field gradients and quadrupole couplings", "method": {"name": "r²SCAN", "program": "dft", "known_error": "In our tests on 74 crystals, 83 quadrupole couplings of various elements lay typically 10% from the measured ones, and within 25% four times in five, though small ones can be far off."}, "notes": ["The gradients are for atoms at rest. Vzz is the tensor's principal value of largest size. A coupling is the size of eQVzz/h, for the isotope's tabulated quadrupole moment Q (Stone, IAEA, INDC(NDS)-0833, 2021)."], "caution": "Some of these results are doubtful; see the notes after them.", "structure": {"cell": {"a": 4.697, "c": 16.311}, "sites": [["Sr", "3a", 0, 0, 0], ["Mg", "3a", 0, 0, 0.4975], ["Ag", "3a", 0, 0, 0.8062], ["Zn", "3a", 0, 0, 0.1959]], "relaxed_in": "r²SCAN", "starting_structure": "a calculated one from the Alexandria database"}, "values": {"sites": {"Sr": {"Vzz_1e21_V_per_m2": -4.84, "asymmetry": 0.0, "isotope": "87Sr", "quadrupole_coupling_size_MHz": 35.7, "highest_NQR_line_MHz": 5.94}, "Mg": {"Vzz_1e21_V_per_m2": 2.57, "asymmetry": 0.0, "isotope": "25Mg", "quadrupole_coupling_size_MHz": 12.4, "highest_NQR_line_MHz": 3.71}, "Ag": {"Vzz_1e21_V_per_m2": 10.6, "asymmetry": 0.0}, "Zn": {"Vzz_1e21_V_per_m2": 5.39, "asymmetry": 0.0, "Vzz_axis": "along c", "isotope": "67Zn", "quadrupole_coupling_size_MHz": 15.9, "highest_NQR_line_MHz": 4.77}}}, "ground_state": {"method": "r²SCAN", "program": "dft", "energy_above_hull_meV_per_atom": 41, "magnetic_order": "none"}, "notes_on_the_results": {"notes": ["At Sr, Mg and Ag, a coarser mesh of k-points may change the gradient by up to a quarter, or by 0.04 × 10²¹ V/m² where it is small."]}, "run_times": {"this_property": ["r²SCAN single point with electric field gradients, 2 runs (4 atoms): 12 s (4,500 k-points) and 28 s (12,348 k-points) on 16 vCPUs (AMD EPYC)."]}}